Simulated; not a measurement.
{"formula": "C3H4N4O", "space_group": "P2_1/c", "property": "spin–orbit splittings at the band edges", "method": {"name": "r²SCAN with spin–orbit coupling", "program": "dft", "known_error": "In our tests on 11 semiconductors with no atom heavier than tellurium, r²SCAN's split-off energies were typically 5% under the measured ones (in Carrier and Wei, arXiv:cond-mat/0403409), while its gaps are usually too narrow, and its spin splittings have had only one test against measurement (Sakano et al., arXiv:1205.3005)."}, "notes": ["The bands, and so the gap, were made self-consistent with spin–orbit coupling, with no atom moved.", "The crystal has an inversion, which with time reversal keeps every level twofold, so no band's spins are split.", "Coordinates of k are in the reciprocal axes of the conventional cell.", "The remaining notes are on the crystal's structure and ground state.", "In a crystal of molecules, the gap in r²SCAN+rVV10 was typically 35 to 45% narrower than by G₀W₀ in our tests."], "structure": {"cell": {"a": 3.484, "b": 17.248, "c": 7.472, "beta": 112.02}, "sites": [["C", "4e", 0.1119, 0.0813, 0.3106], ["C", "4e", 0.1715, 0.6292, 0.348], ["C", "4e", 0.3746, 0.1623, 0.8872], ["H", "4e", 0.181, 0.0157, 0.8328], ["H", "4e", 0.135, 0.1641, 0.7451], ["H", "4e", 0.2444, 0.5328, 0.8825], ["H", "4e", 0.4641, 0.2166, 0.4561], ["O", "4e", 0.3882, 0.1118, 0.4526], ["N", "4e", 0.0502, 0.0055, 0.2869], ["N", "4e", 0.1677, 0.706, 0.3401], ["N", "4e", 0.4506, 0.5996, 0.5141], ["N", "4e", 0.46, 0.7259, 0.51]], "relaxed_in": "r²SCAN+rVV10", "starting_structure": "a measured one from the Crystallography Open Database"}, "values": {"r²SCAN_gap_without_the_coupling_eV": 4.22, "r²SCAN_gap_with_the_coupling_eV": 4.22, "valence_top_at": "near k = (0.03, 0, −0.49)", "conduction_bottom_at": "zone-boundary point k = (0.5, 0, 0)", "valence_spin_splitting_meV": 0, "valence_spin_splitting_coefficient_α_eV_Å": 0, "conduction_spin_splitting_meV": 0, "conduction_spin_splitting_coefficient_α_eV_Å": 0}, "ground_state": {"method": "r²SCAN+rVV10", "program": "dft", "energy_above_hull_meV_per_atom": 134, "magnetic_order": "none"}, "notes_on_the_results": {"notes": ["Without the coupling, neither edge is a threefold level that lies clear of the other bands, so no split-off energy is given.", "The remaining notes are on the crystal's structure and ground state.", "Its volume ends 9% smaller than in the measured structure from which it began. The calculation leaves out thermal and zero-point expansion."]}, "run_times": {"this_property": ["r²SCAN single point (48 atoms, 24 k-points): 14 s on 4 vCPUs (Intel Xeon).", "r²SCAN single point (48 atoms, 120 k-points): 37 s on 16 vCPUs (Intel Xeon).", "r²SCAN single point with band energies, 3 runs (48 atoms, 24 k-points): from 8 s (bands at 20 k-points) to 26 s (bands at 60 k-points) on 16 vCPUs, summing to 44 s.", "r²SCAN+SOC single point with band energies (48 atoms, 24 k-points, with a search for the band edges over many further k-points): 23 s on 16 vCPUs (Intel Xeon).", "Together these used 29 vCPU-minutes."]}}